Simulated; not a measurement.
{"formula": "Na3SnSi3O9F", "space_group": "C2/m", "property": "band gap", "method": {"name": "HSE06, without phonons or spin–orbit coupling, but for the values that name the coupling", "program": "dft"}, "notes": ["The change that spin–orbit coupling makes to the gap is from HSE06 made self-consistent with it.", "Coordinates of k are in the reciprocal axes of the conventional cell."], "values": {"band_gap_eV": 5.98, "gap_type": "indirect", "valence_top_at": "zone-boundary point k = (0, 1, 0)", "conduction_bottom_at": "Γ", "least_direct_gap_eV": 6.14, "least_direct_gap_at": "Γ", "band_gap_with_spin_orbit_eV": 5.98, "least_direct_gap_with_spin_orbit_eV": 6.14}, "structure": {"cell": {"a": 10.561, "b": 13.98, "c": 6.527, "beta": 111.78}, "sites": [["Na", "4i", 0.0112, 0, 0.7626], ["Na", "8j", 0.2423, 0.1356, 0.5796], ["Sn", "4g", 0, 0.2238, 0], ["Si", "4h", 0, 0.2856, 0.5], ["Si", "8j", 0.2023, 0.3895, 0.8986], ["O", "4i", 0.3421, 0, 0.0915], ["O", "8j", 0.051, 0.2227, 0.3387], ["O", "8j", 0.1287, 0.3539, 0.6405], ["O", "8j", 0.1347, 0.114, 0.0364], ["O", "8j", 0.1496, 0.3245, 0.0549], ["F", "4i", 0.1491, 0, 0.5693]], "relaxed_in": "r²SCAN", "starting_structure": "a measured one from the Crystallography Open Database"}, "ground_state": {"method": "r²SCAN", "program": "dft", "energy_above_hull_meV_per_atom": 0, "band_gap_eV": 4.84, "band_gap_with_spin_orbit_eV": 4.85, "magnetic_order": "none"}, "notes_on_the_results": {"on_the_method": {"known_error": "In our tests on crystals other than halides to which it gave 4 to 6 eV, HSE06 missed 14 measured band gaps by 0.4 eV on average, nearly always too narrow, and 28 edges of absorption by as much, either way."}}, "run_times": {"this_property": ["HSE06 single point with band energies (34 atoms, 12 k-points, bands at 3 k-points): 32 s on 16 vCPUs (AMD EPYC).", "HSE06 single point (34 atoms, 12 k-points): 23 s on 16 vCPUs (AMD EPYC).", "HSE06+SOC single point (34 atoms, 12 k-points): 2.4 min on 16 vCPUs (AMD EPYC).", "Together these used 54 vCPU-minutes."]}}